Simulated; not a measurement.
{"formula": "Cs3YAc2O6", "space_group": "C2/m", "property": "orbital make-up of the electronic states", "method": {"name": "r²SCAN, with Löwdin's projections of the states", "program": "our DFT code", "known_error": "In our tests on 61 crystals, our DFT code and VASP agreed within 0.05 eV on a centre and 1 point on a share nine times in ten, but another choice of orbitals often changes a share by 10 to 60% of itself, and typically moves a centre by 0.1 eV, or by 0.3 for an early metal's d and 0.7 for a metal's p."}, "notes": ["Our DFT code projects the states on free atoms' orbitals, made orthogonal by Löwdin's method, and our own script averages over energy, so counts and shares are approximate.", "A shell's centre is the mean energy of the middle 80% of its filled states, over all its element's atoms, and its marks are the means around their 10% and 90% points. Its count includes its share of the bonds, so a formally empty shell has one too.", "What a shell has below the lowest energy that is counted, as in the 2s bands of N, O and F, is left out, so its count can be short.", "Energies are from the valence-band top, and states are counted down to −12 eV, or −17 for Cs 5p. A shell may have gaps between its marks, so its centre is a mean and needn't be a level. Weight in a distant band can pull a mark far out, and the centre too.", "The shares of the highest filled and the lowest empty state are means over any states that are degenerate with them. Those within 0.3 eV can differ, since a flatter band nearby can outweigh that state.", "The empty d shell of Cs isn't projected on, so the other atoms' shares take in part of that weight.", "The d shells of Y and Ac are wide enough to take in part of the neighbours' states, so their weight in the filled states can be too high.", "The f shell of Ac is empty in the free atom, so its count is mixed in from other states, and its weight in the filled states depends much on the projection.", "These states are calculated without spin–orbit coupling, which would split Cs 5p.", "The remaining notes are on the crystal's structure and ground state.", "The gap in r²SCAN is typically 20 to 30% too narrow, by our tests.", "With spin–orbit coupling a gap in r²SCAN is usually too narrow, so it needn't be nearer the real one than the gap without."], "caution": "Some of these results are doubtful; see the notes after them.", "structure": {"cell": {"a": 6.534, "b": 11.312, "c": 7.246, "beta": 107.39}, "sites": [["Cs", "2a", 0, 0, 0], ["Cs", "4g", 0, 0.3362, 0], ["Y", "2d", 0, 0.5, 0.5], ["Ac", "4h", 0, 0.1669, 0.5], ["O", "4i", 0.2467, 0, 0.6725], ["O", "8j", 0.2121, 0.3448, 0.6707]], "relaxed_in": "r²SCAN", "starting_structure": "a calculated one from the Alexandria database"}, "values": {"filled_shells": {"Cs 5p": {"electrons_per_atom": 5.9, "centre_eV": -8.09, "lower_mark_eV": -9.1, "upper_mark_eV": -7.5}, "Y 4d": {"electrons_per_atom": 1.2, "centre_eV": -1.42, "lower_mark_eV": -3.1, "upper_mark_eV": -0.5}, "Ac 6d": {"electrons_per_atom": 1.2, "centre_eV": -1.54, "lower_mark_eV": -4.8, "upper_mark_eV": -0.6}, "Ac 5f": {"electrons_per_atom": 0.5, "centre_eV": -1.13, "lower_mark_eV": -6.3, "upper_mark_eV": -0.3}, "O 2p": {"electrons_per_atom": 5.0, "centre_eV": -1.0, "lower_mark_eV": -1.9, "upper_mark_eV": -0.2}}, "shares_within_0.3_eV_of_the_valence_band_top_percent": {"O 2p": 87, "Ac 5f": 2, "Ac 6d": 2, "Y 4d": 1, "the rest": 8}, "shares_within_0.3_eV_of_the_conduction_band_bottom_percent": {"Ac 6d": 31, "Y 4d": 5, "O 2p": 3, "Ac 5f": 1, "the rest": 60}, "shares_of_the_highest_filled_state_percent": {"O 2p": 87, "Ac 6d": 3, "Ac 5f": 2, "the rest": 8}, "shares_of_the_lowest_empty_state_percent": {"Ac 6d": 32, "Y 4d": 7, "O 2p": 3, "the rest": 59}}, "ground_state": {"method": "r²SCAN", "program": "our DFT code", "energy_above_hull_meV_per_atom": 15, "magnetic_order": "none"}, "notes_on_the_results": {"notes": ["The highest energy at which Cs 5p holds most of the states is −7.17 eV, and the next band begins 4.80 eV above that.", "The rest of the states lies in shells that aren't named, such as most elements' outer s, or in no orbital, as between the atoms. At the conduction-band bottom it is so large that the named shells are a poor description. Most metals' empty p shells aren't projected on, so their neighbours' counts and shares take in part of that weight."]}, "run_times": {"this_property": ["Our DFT code, r²SCAN single point with density of states (12 atoms, 100 k-points, 800-point k-mesh for the density of states): 62 s on 16 vCPUs (Intel Xeon)."]}}